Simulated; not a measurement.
{"material": "amorphous Si₅₀K₂₉Na₂₁ oxide", "nominal_atomic_percent": {"K": 12.89, "Na": 9.33, "O": 55.56, "Si": 22.22}, "how_its_cells_were_made": "The learned potential PET-MAD-S 1.6 cooled 6 melts of about 99 atoms (starting temperature 3500 to 4200 K) at 76 to 92 K/ps, with its pressure corrected to DFT's, to 45% of their starting temperature, and then to 300 K in a few ps. VASP, in r²SCAN+rVV10 without spin, then relaxed each glass's atoms and volume at 0 K. Springs kept the hot anions from pairing. So fast a quench leaves more disorder than a real glass has, and the composition may really crystallise or unmix.", "cell": "Number 5 of 6. One cell's values scatter about the glass's.", "atoms_in_the_cell": {"K": 13, "Na": 9, "O": 55, "Si": 22}, "structure": {"method": "A learned potential's quench, last relaxed in r²SCAN+rVV10 by our DFT code.", "cubic_cell_side_angstrom": 11.492, "positions_angstrom": {"K": [[1.89, 5.38, 8.62], [4.84, 0.08, 3.64], [4.9, 8.82, 5.69], [5.63, 3.0, 7.83], [3.61, 3.53, 4.94], [5.73, 7.29, 2.68], [6.64, 1.16, 0.68], [3.82, 8.85, 0.25], [8.14, 4.02, 0.88], [5.78, 10.28, 8.79], [1.35, 1.73, 3.36], [7.54, 0.3, 6.55], [0.36, 10.82, 5.41]], "Na": [[9.06, 11.06, 9.9], [10.28, 6.47, 6.76], [0.47, 7.13, 0.24], [7.03, 5.93, 6.63], [5.17, 6.86, 9.41], [0.34, 3.84, 11.07], [2.34, 2.15, 0.74], [9.0, 8.87, 5.74], [2.45, 5.41, 2.08]], "O": [[11.44, 0.09, 9.68], [2.16, 8.08, 4.56], [3.88, 2.28, 10.38], [4.49, 5.0, 2.8], [8.01, 2.44, 4.61], [7.92, 8.78, 10.23], [4.44, 4.72, 9.46], [10.92, 5.71, 10.22], [1.07, 6.02, 5.85], [5.2, 3.81, 0.48], [7.15, 10.94, 2.34], [6.77, 7.71, 8.02], [1.99, 7.58, 1.84], [9.59, 2.04, 2.5], [9.14, 1.08, 0.08], [8.94, 0.04, 4.28], [5.94, 7.43, 11.46], [9.75, 6.71, 2.82], [11.38, 1.37, 7.39], [10.76, 11.31, 1.88], [10.56, 1.86, 4.95], [7.02, 9.82, 4.81], [2.59, 4.36, 11.41], [8.58, 6.71, 5.3], [3.85, 2.37, 2.33], [9.59, 3.26, 7.06], [1.3, 9.34, 9.26], [11.3, 8.35, 5.91], [10.38, 2.62, 9.46], [0.59, 3.61, 6.16], [10.69, 8.69, 1.36], [7.85, 2.01, 8.69], [0.98, 10.14, 0.22], [3.82, 9.23, 2.93], [10.44, 4.98, 4.67], [9.29, 7.15, 8.65], [6.32, 3.11, 2.78], [2.69, 0.86, 5.41], [1.17, 9.85, 2.86], [1.4, 4.33, 3.72], [2.12, 7.85, 7.19], [3.84, 8.7, 8.99], [1.43, 2.28, 9.38], [6.2, 4.16, 5.39], [8.38, 6.31, 10.98], [8.6, 9.73, 7.93], [0.15, 2.02, 0.8], [9.11, 9.23, 3.39], [8.7, 4.59, 9.1], [2.58, 10.43, 7.26], [4.98, 11.35, 6.52], [8.07, 4.84, 3.49], [8.08, 8.09, 1.31], [3.43, 1.35, 7.95], [2.54, 0.05, 10.15]], "Si": [[2.36, 8.62, 3.0], [4.85, 3.61, 2.12], [7.89, 10.38, 3.61], [1.17, 10.64, 10.2], [10.87, 2.56, 6.37], [2.87, 1.5, 9.43], [9.01, 3.06, 8.61], [9.18, 5.86, 4.12], [7.48, 7.66, 11.35], [2.54, 9.08, 8.18], [10.28, 1.26, 1.16], [9.41, 5.94, 9.76], [1.21, 7.67, 5.81], [3.45, 0.25, 6.66], [0.15, 10.01, 1.63], [9.23, 1.59, 4.0], [7.05, 3.7, 4.14], [8.11, 8.37, 8.6], [4.03, 3.97, 10.8], [9.39, 8.18, 2.24], [0.01, 1.57, 9.0], [0.54, 4.76, 4.94]]}}, "density": {"method": "The volume that VASP's r²SCAN+rVV10 gave after the learned potential's quench.", "known_error": "It was 4% from the measured density (root mean square) in 45 oxide glasses and dense films.", "g_per_cm3": 2.42}, "thermal_conductivity": {"method": "Calculated by the harmonic theory of Allen and Feldman, in r²SCAN+rVV10 without spin, by our plane-wave PAW DFT code. That relaxed the cell's atoms again at its volume, to 0.003 eV/Å, and found its force constants by perturbation theory, at 500 eV and Γ. They were interpolated to 4×4×4 wavevectors, with the long-ranged forces of the Born charges. A mode's diffusivity sums its couplings to the others by the heat flux, and we gave that sum's delta function a Gaussian's standard deviation of 1.1 meV, which is four spacings of the lower half of the modes. The modes have Bose–Einstein statistics, and the structure is frozen at every temperature. Anharmonicity, the long free paths of sound waves, any electrons' heat and a film's interfaces are left out.", "known_error": "It usually reads low, and it failed its check on films. For about 55 bulk oxide glasses at room temperature, it gave a median 0.8 of the measured value, and 0.65 to 1.1 for eight in ten. About a quarter of those were measured as diffusivities, which we multiplied by our own heat capacities. For 19 oxide and nitride films the median was 0.8 too, but that range was 0.5 to 1.6, and it predicted the changes between one laboratory's films no better than assuming none. In–Zn and In–Ga–Zn oxides read 0.45 to 0.75, and no oxide of Hf or Zr could be checked. Other temperatures are nearly unchecked, and the cold values can be much lower still, as Si₃N₄'s was at 100 K.", "cautions": ["Some of these results are doubtful; see the notes after them."], "at_300_k_w_per_m_k": 0.673, "along_x_y_and_z_at_300_k_w_per_m_k": [0.572, 0.738, 0.708], "by_temperature_w_per_m_k": {"100 K": 0.412, "150 K": 0.522, "200 K": 0.591, "250 K": 0.638, "300 K": 0.673, "400 K": 0.72, "500 K": 0.749, "600 K": 0.769}, "notes_on_the_results": {"cautions": ["In this cell, some interpolated modes away from Γ are imaginary, and are left out."]}}, "dielectric_response": {"method": "Perturbation theory in r²SCAN+rVV10 by our DFT code, on a shifted 2×2×2 mesh, with the ions' part from the harmonic modes at Γ. One soft mode can dominate that part in a cell.", "known_error": "These weren't themselves checked against measurements. In 356 oxide cells both constants were a median 2% above those of a method in VASP, whose static constant erred by about 25% against measured oxides. That one was 1.6 to 1.8 times too high for five of nine films with much La or Zr, and only 0.4 to 0.6 of the four highest measured constants, those of Nb₂O₅, SrTa₂O₆, LaLuO₃ and a bismuth borate.", "electronic_dielectric_constant": 2.27, "static_dielectric_constant": 7.26, "mean_born_charges_e": {"K": 1.16, "Na": 1.04, "O": -1.63, "Si": 2.96}}, "run_times": ["r²SCAN+rVV10 relaxation, perturbation theory with a field and Allen–Feldman sums in our DFT code (99 atoms): 517 s on 16 vCPUs (AMD EPYC)."]}